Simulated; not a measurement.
{"material": "amorphous Er₀.₅Si₀.₅O₁.₀₇N₀.₄₆ on GaN", "family": "amorphous insulators on GaN and silicon carbide", "design": {"channel": "GaN", "host": "Si", "guest": "Er", "share": 0.5, "nitrogen": 0.3}, "what": "one cell of amorphous Er₀.₅Si₀.₅O₁.₀₇N₀.₄₆", "formula": "Er22N20O47Si22", "method": "Quenched from the melt with the learned potential PET-MAD, which also gave the vibrations, and relaxed with its cell in r²SCAN (our DFT code). The gap with vibrations is from one snapshot, so its difference from the gap at rest is noisy. A gap is at Γ. It passes over one filled level for every 20 anions, and up to as many empty ones that are spread over fewer than ten atoms. The optical permittivity is from r²SCAN in VASP.", "check_against_measurements": {"summary": "Barriers for holes were compared with 18 photoemission values from three groups, mostly of simple oxides on GaN. A change of insulator within one group's values was 0.63 eV off, against 1.03 eV for predicting no change, but among the metal oxides alone it was hardly better than predicting no change. Barriers for electrons failed the same check (1.6 eV off, no better than no change), and oxynitrides, the interface's own dipole and the other properties are unchecked.", "properties": {"barrier for holes": {"bar": "missed, with an error in a change of 0.63 eV, where 0.5 was allowed and predicting no change gives 1.03", "least_change_taken_as_resolved": "0.65 eV"}}, "failed": {"barrier for electrons": "an error in a change of 1.63 eV, against a bar of 0.50 and 1.60 for predicting no change"}}, "known_limit": "Against 12 measured cases on GaN and SiC, ten of this method's conduction edges were within about 0.8 eV, as often high as low. MgO's was about 3 eV too low, and that of an oxide of Al and Ti 1.5 eV too high. So a change in the barrier for electrons between insulators was no better than predicting none. Where our DFT code holds a lanthanide's 4f shell in the core, it uses pslibrary's PAW files with an added f projector. That projector was set by agreement with VASP, so a repeat in VASP isn't wholly independent.", "caveats": ["The learned potential treated Er as Y. DFT has Er with its 4f shell in the core, so the edges leave out any 4f levels.", "By our own rule, a cell is partly crystallised if its cations' strongest Bragg peak is over half a perfect crystal's. Glassy ones have 0.15 to 0.4 of it, and some lie between.", "The hybrid's gaps of these glasses can miss those of real films by about 2 eV either way. Silica's is 9.9 eV against a measured 8.9 (Afanas'ev and Stesmans, 2000), and MgO's barriers on GaN are 2.3 eV for holes and 0.1 for electrons, against a measured 1.2 and 2.8 (Supardan and colleagues, 2019)."], "quench_ps": 13.8, "partly_crystallised": false, "density_g_cm3": 5.965, "optical_permittivity_zz": 3.522, "gap_ev": {"r2scan": 3.635, "hse06": 4.489, "dielectric_dependent_pbe0": 5.498, "dielectric_dependent_pbe0_with_vibrations": 5.489}, "cations": {"Er": {"anions_around": 6.682, "median_bond_angstrom": 2.329}, "Si": {"anions_around": 4.0, "median_bond_angstrom": 1.678}}, "largest_force_left_ev_angstrom": 0.04, "structure_from_learned_potential": {"lattice_angstrom": [[11.507, 0.0, 0.0], [0.0, 11.507, 0.0], [0.0, 0.0, 11.507]], "sites_fractional": [["Si", 0.7525, 0.8023, 0.705], ["O", 0.6523, 0.386, 0.0701], ["O", 0.1459, 0.6539, 0.5447], ["Si", 0.137, 0.639, 0.2128], ["Er", 0.8274, 0.0186, 0.2209], ["Si", 0.1416, 0.8438, 0.7777], ["O", 0.9164, 0.949, 0.0317], ["Er", 0.2172, 0.9577, 0.2731], ["Er", 0.5833, 0.6966, 0.4331], ["O", 0.2249, 0.8878, 0.6697], ["Er", 0.5359, 0.2757, 0.187], ["O", 0.2894, 0.1606, 0.8968], ["Si", 0.8318, 0.5239, 0.3742], ["Er", 0.8152, 0.7952, 0.0496], ["Er", 0.1312, 0.1653, 0.0101], ["Er", 0.5609, 0.3886, 0.8994], ["O", 0.545, 0.8751, 0.4724], ["Si", 0.1602, 0.9879, 0.5783], ["Er", 0.2553, 0.2903, 0.7156], ["O", 0.0632, 0.3116, 0.683], ["O", 0.0257, 0.9748, 0.6127], ["O", 0.6782, 0.1377, 0.1356], ["N", 0.3756, 0.3095, 0.2936], ["Si", 0.9538, 0.2656, 0.6075], ["O", 0.3719, 0.4402, 0.6548], ["O", 0.4992, 0.077, 0.3632], ["Er", 0.7719, 0.5387, 0.6512], ["N", 0.6467, 0.913, 0.0762], ["O", 0.5136, 0.6599, 0.2491], ["N", 0.2048, 0.127, 0.5749], ["O", 0.9116, 0.1823, 0.1873], ["O", 0.4217, 0.5287, 0.9155], ["N", 0.7962, 0.7264, 0.8236], ["Si", 0.5889, 0.0051, 0.4428], ["Si", 0.5541, 0.8165, 0.0137], ["Si", 0.6185, 0.4156, 0.4464], ["O", 0.9819, 0.7274, 0.9498], ["O", 0.6689, 0.5358, 0.8185], ["N", 0.6254, 0.6868, 0.0061], ["O", 0.9512, 0.3918, 0.0499], ["Er", 0.8198, 0.248, 0.0293], ["O", 0.573, 0.2866, 0.4909], ["O", 0.3879, 0.5919, 0.4633], ["N", 0.9716, 0.1923, 0.9161], ["Si", 0.269, 0.2328, 0.2249], ["Si", 0.7761, 0.265, 0.7356], ["O", 0.5873, 0.4245, 0.3096], ["O", 0.7288, 0.0772, 0.9213], ["Si", 0.0464, 0.6282, 0.4505], ["O", 0.5914, 0.0769, 0.5743], ["Er", 0.0988, 0.8552, 0.0255], ["N", 0.282, 0.6096, 0.1753], ["O", 0.7233, 0.7203, 0.5974], ["Er", 0.8676, 0.0227, 0.5336], ["N", 0.6306, 0.2455, 0.7317], ["O", 0.5219, 0.8512, 0.8753], ["Si", 0.3893, 0.7132, 0.202], ["N", 0.8738, 0.4796, 0.2427], ["O", 0.9254, 0.5511, 0.4829], ["N", 0.5084, 0.0881, 0.9622], ["O", 0.1842, 0.3815, 0.8782], ["N", 0.1727, 0.3142, 0.1506], ["N", 0.8158, 0.5846, 0.0289], ["Er", 0.5937, 0.0264, 0.7868], ["N", 0.5819, 0.5185, 0.5479], ["N", 0.1083, 0.5603, 0.3354], ["O", 0.3433, 0.8028, 0.3038], ["O", 0.0938, 0.9524, 0.8531], ["O", 0.222, 0.7685, 0.8669], ["Er", 0.2928, 0.7601, 0.5135], ["Si", 0.392, 0.1713, 0.9949], ["Er", 0.2829, 0.4694, 0.3576], ["Si", 0.1394, 0.2071, 0.4658], ["N", 0.1988, 0.1519, 0.3353], ["O", 0.8559, 0.8138, 0.2311], ["Er", 0.3724, 0.1879, 0.4488], ["Si", 0.722, 0.6207, 0.9175], ["O", 0.7884, 0.3347, 0.8573], ["Er", 0.4001, 0.6964, 0.85], ["O", 0.4218, 0.2041, 0.6405], ["Er", 0.2836, 0.4449, 0.0253], ["O", 0.9782, 0.7505, 0.4212], ["O", 0.4245, 0.7849, 0.0765], ["O", 0.0281, 0.7668, 0.7342], ["Er", 0.6626, 0.551, 0.1701], ["Si", 0.923, 0.5179, 0.1061], ["O", 0.1528, 0.0067, 0.1072], ["Er", 0.9151, 0.0323, 0.8398], ["O", 0.7353, 0.6249, 0.3509], ["N", 0.8661, 0.161, 0.6754], ["Si", 0.4395, 0.5437, 0.5934], ["O", 0.8471, 0.3638, 0.6464], ["O", 0.2141, 0.3313, 0.4808], ["O", 0.9757, 0.9636, 0.3399], ["O", 0.4235, 0.6722, 0.6595], ["Si", 0.558, 0.2135, 0.6125], ["O", 0.3407, 0.1361, 0.1342], ["O", 0.0532, 0.5802, 0.1095], ["O", 0.7239, 0.0116, 0.3961], ["Er", 0.0066, 0.318, 0.2607], ["Si", 0.6324, 0.0522, 0.03], ["Er", 0.9986, 0.3817, 0.8538], ["N", 0.9904, 0.2286, 0.4685], ["N", 0.7594, 0.9417, 0.7005], ["O", 0.9393, 0.5569, 0.7756], ["Si", 0.9477, 0.6888, 0.8216], ["O", 0.2029, 0.9199, 0.4608], ["N", 0.4285, 0.3116, 0.0205], ["N", 0.0983, 0.7857, 0.2209], ["O", 0.7613, 0.4217, 0.4487], ["Si", 0.9786, 0.8258, 0.3024]]}, "structure_after_r2scan": {"lattice_angstrom": [[11.218, 0.103, 0.518], [0.103, 11.762, -0.237], [0.518, -0.237, 11.274]], "sites_fractional": [["Si", 0.7269, 0.8006, 0.7578], ["O", 0.6396, 0.4061, 0.0761], ["O", 0.1665, 0.6643, 0.5209], ["Si", 0.1296, 0.6393, 0.179], ["Er", 0.8076, 0.0099, 0.2196], ["Si", 0.1589, 0.851, 0.7674], ["O", 0.9327, 0.9467, 0.0533], ["Er", 0.2876, 0.991, 0.2621], ["Er", 0.5998, 0.7045, 0.5008], ["O", 0.2328, 0.9044, 0.6489], ["Er", 0.5287, 0.2958, 0.1798], ["O", 0.2779, 0.1416, 0.9277], ["Si", 0.839, 0.533, 0.3817], ["Er", 0.86, 0.7813, 0.0633], ["Er", 0.1075, 0.1244, 0.0232], ["Er", 0.564, 0.3965, 0.9039], ["O", 0.5075, 0.8697, 0.492], ["Si", 0.1609, 0.0012, 0.5682], ["Er", 0.2266, 0.3242, 0.6839], ["O", 0.0305, 0.3126, 0.6805], ["O", 0.0224, 0.987, 0.6181], ["O", 0.6584, 0.1417, 0.1376], ["N", 0.3591, 0.3382, 0.2942], ["Si", 0.9282, 0.2583, 0.6043], ["O", 0.3248, 0.4734, 0.605], ["O", 0.4614, 0.0561, 0.3784], ["Er", 0.7946, 0.5392, 0.6565], ["N", 0.6646, 0.9178, 0.0776], ["O", 0.473, 0.6198, 0.2059], ["N", 0.1994, 0.1395, 0.5695], ["O", 0.906, 0.1666, 0.1818], ["O", 0.4141, 0.5148, 0.9012], ["N", 0.821, 0.7289, 0.8447], ["Si", 0.556, 0.9967, 0.4598], ["Si", 0.5929, 0.8122, 0.0133], ["Si", 0.6299, 0.4101, 0.4589], ["O", 0.0213, 0.7143, 0.9405], ["O", 0.6933, 0.5357, 0.8322], ["N", 0.6564, 0.6866, 0.0338], ["O", 0.9422, 0.3655, 0.0596], ["Er", 0.8172, 0.2294, 0.0292], ["O", 0.5977, 0.276, 0.4953], ["O", 0.4179, 0.6234, 0.4658], ["N", 0.9737, 0.1824, 0.9059], ["Si", 0.2652, 0.2486, 0.2237], ["Si", 0.7539, 0.258, 0.7445], ["O", 0.5992, 0.4172, 0.3226], ["O", 0.7353, 0.0791, 0.9193], ["Si", 0.0593, 0.6481, 0.4362], ["O", 0.5491, 0.0775, 0.5911], ["Er", 0.1367, 0.8387, 0.0243], ["N", 0.2621, 0.6666, 0.0962], ["O", 0.7062, 0.7091, 0.6472], ["Er", 0.8587, 0.0015, 0.5342], ["N", 0.6052, 0.2399, 0.7474], ["O", 0.5954, 0.8195, 0.8562], ["Si", 0.3813, 0.7146, 0.1662], ["N", 0.8908, 0.4795, 0.2513], ["O", 0.937, 0.5691, 0.4811], ["N", 0.5048, 0.0633, 0.9611], ["O", 0.1731, 0.3913, 0.86], ["N", 0.1625, 0.2923, 0.1369], ["N", 0.8443, 0.5686, 0.0278], ["Er", 0.6083, 0.0366, 0.7813], ["N", 0.5786, 0.5056, 0.5689], ["N", 0.1367, 0.5833, 0.3146], ["O", 0.3452, 0.8056, 0.2798], ["O", 0.0992, 0.949, 0.8599], ["O", 0.2508, 0.7847, 0.8449], ["Er", 0.3082, 0.7877, 0.4795], ["Si", 0.3929, 0.162, 0.9992], ["Er", 0.2795, 0.49, 0.4061], ["Si", 0.1283, 0.2119, 0.4641], ["N", 0.2036, 0.1636, 0.3336], ["O", 0.8183, 0.8183, 0.253], ["Er", 0.3685, 0.2112, 0.4437], ["Si", 0.7512, 0.6159, 0.9312], ["O", 0.7726, 0.3215, 0.8704], ["Er", 0.4073, 0.6881, 0.8738], ["O", 0.404, 0.2529, 0.6304], ["Er", 0.2648, 0.4294, 0.0105], ["O", 0.9815, 0.7656, 0.4231], ["O", 0.4473, 0.7936, 0.0512], ["O", 0.0523, 0.7685, 0.7237], ["Er", 0.6566, 0.557, 0.1852], ["Si", 0.9349, 0.4977, 0.1074], ["O", 0.1867, 0.9827, 0.1192], ["Er", 0.9231, 0.0278, 0.8209], ["O", 0.7311, 0.6264, 0.3721], ["N", 0.8439, 0.1525, 0.6744], ["Si", 0.4356, 0.5574, 0.5959], ["O", 0.8134, 0.3537, 0.6497], ["O", 0.1912, 0.3393, 0.4881], ["O", 0.9456, 0.9615, 0.3435], ["O", 0.4417, 0.6713, 0.6813], ["Si", 0.5427, 0.2204, 0.6203], ["O", 0.3637, 0.1452, 0.1535], ["O", 0.0768, 0.5364, 0.0906], ["O", 0.6962, 0.0019, 0.4121], ["Er", 0.9923, 0.3006, 0.2583], ["Si", 0.6299, 0.0479, 0.0303], ["Er", 0.9848, 0.3747, 0.8633], ["N", 0.9773, 0.2267, 0.4616], ["N", 0.7625, 0.9262, 0.7037], ["O", 0.9577, 0.5565, 0.7608], ["Si", 0.9727, 0.6868, 0.8135], ["O", 0.2046, 0.9383, 0.4385], ["N", 0.4296, 0.302, 0.011], ["N", 0.0374, 0.7582, 0.185], ["O", 0.7759, 0.4308, 0.459], ["Si", 0.9528, 0.826, 0.3002]]}, "run_times": ["r²SCAN and HSE06 on the channel's crystal in our DFT code (4 atoms): 11 s on 16 vCPUs (Intel Xeon).", "melt, quench and vibrations of the glass with PET-MAD, 6 runs (111 atoms): 988 to 1,583 s each on 4 vCPUs (AMD EPYC, Intel Xeon).", "r²SCAN relaxation of the glass in our DFT code, 6 runs (111 atoms): 301 to 772 s each on 16 vCPUs (Intel Xeon).", "levels of the glass in our DFT code, once with HSE06 and twice with dielectric-dependent PBE0, 6 runs (111 atoms): 330 to 475 s each on 16 vCPUs (Intel Xeon).", "melt and quench of the insulator on the channel with PET-MAD, 10 runs (292 atoms): 829 to 1,209 s each on 16 vCPUs (AMD EPYC, Intel Xeon).", "r²SCAN relaxation of the stack in our DFT code, 10 runs (382 atoms): 463 to 908 s each on 16 vCPUs (Intel Xeon)."]}